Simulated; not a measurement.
{"formula": "CaLa2Ru", "space_group": "R-3m", "property": "Bader charges", "method": {"name": "r²SCAN, with Bader's analysis of the density", "program": "our DFT code", "known_error": "In our tests on over 100 crystals, our DFT code's and VASP's mean charges of an element differed by 0.01 e in the median, and by about 0.3 e at most, in perchlorates, where our DFT code's match a calculation with all the electrons."}, "notes": ["A Bader charge is not an oxidation state: in a salt it's usually smaller, and in an alloy it also counts how the atoms share the space.", "Our own script averages the atoms' charges, and gives any maximum of the density on a bond between two like atoms of a non-metal or metalloid to those atoms.", "Electrons between the atoms, as in an electride, count as an atom's unless the density has a maximum there."], "values": {"mean_charges_e": {"Ca": 0.06, "La": 0.82, "Ru": -1.71}, "mean_basin_volumes_Å3": {"Ca": 46.3, "La": 33.9, "Ru": 30.2}}, "structure": {"cell": {"a": 4.108, "c": 29.594}, "sites": [["Ca", "3a", 0, 0, 0], ["La", "6c", 0, 0, 0.2182], ["Ru", "3b", 0, 0, 0.5]], "relaxed_in": "r²SCAN", "starting_structure": "a calculated one from the Alexandria database"}, "ground_state": {"method": "r²SCAN", "program": "our DFT code", "energy_above_hull_meV_per_atom": 85, "magnetic_order": "none"}, "notes_on_the_results": {"notes": ["The remaining notes are on the crystal's structure and ground state.", "Another structure of this formula, one from Alexandria in space group C2/m, lies 52 meV per atom below the crystal."]}, "run_times": {"this_property": ["Our DFT code, r²SCAN single point with Bader charges (4 atoms, 2,000 k-points): 43 s on 4 vCPUs (Intel Xeon)."]}}